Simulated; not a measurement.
{"formula": "FeIn2S4", "space_group": "Fd-3m", "property": "electric field gradients and quadrupole couplings", "method": {"name": "r²SCAN", "program": "dft", "known_error": "In our tests on 74 crystals, none a known magnet or with a U, 83 quadrupole couplings lay typically 10% from the measured ones, but small ones can be far off, and in four salts with nearly degenerate d orbitals Fe's Mössbauer splittings were mostly 1.6 to 3 times too large."}, "notes": ["The gradients are for atoms at rest. Vzz is the tensor's principal value of largest size. A coupling is the size of eQVzz/h, for the isotope's tabulated quadrupole moment Q (Stone, IAEA, INDC(NDS)-0833, 2021).", "Spin–orbit coupling is left out, which can move the gradients at and beside In. In our tests it moved some heavy elements' by next to nothing, and Bi's in Bi₂Se₃ by over half.", "The remaining notes are on the crystal's structure and ground state.", "r²SCAN can choose the wrong magnetic order, or give one to a crystal that really has none."], "caution": "The crystal's structure or ground state is in some doubt; see the notes after the results.", "values": {"sites": {"Fe": {"Vzz_1e21_V_per_m2": 16.7, "asymmetry": 0.0}, "In": {"Vzz_1e21_V_per_m2": 2.03, "asymmetry": 0.16, "Vzz_axis": "along ⟨100⟩ (towards a neighbouring S)", "isotope": "115In", "quadrupole_coupling_size_MHz": 37.9, "highest_NQR_line_MHz": 6.3}, "S": {"Vzz_1e21_V_per_m2": 2.08, "asymmetry": 0.12, "isotope": "33S", "quadrupole_coupling_size_MHz": 3.5, "highest_NQR_line_MHz": 1.75}}}, "structure": {"origin_choice": 2, "cell": {"a": 10.64}, "sites": [["Fe", "8a", 0.125, 0.125, 0.125], ["In", "16d", 0.5, 0.5, 0.5], ["S", "32e", 0.2535, 0.2535, 0.2535]], "relaxed_in": "r²SCAN", "starting_structure": "a calculated one from the Alexandria database"}, "ground_state": {"method": "r²SCAN", "program": "dft", "energy_above_hull_meV_per_atom": 16, "magnetic_order": "antiferromagnetic"}, "notes_on_the_results": {"notes": ["By Löwdin's projections, In's p orbital along the axis of Vzz holds 0.51 electrons, and the two across it 0.52 each on average. These counts move charge from anions to cations, so they compare only between sites with like neighbours, and to about 0.03 electron. In our tests an imbalance of under 0.2 electron followed the gradient poorly.", "The gradients are those of the magnetic state, whose order, uneven filling of the orbitals or slight distortion can give a site a gradient or an asymmetry that the structure's symmetry forbids. Where it makes a site's atoms differ, the largest is given. Vzz runs from +1.94 to +2.03 at In. An NQR line leaves out the hyperfine field of that order, which would split it.", "The remaining notes are on the crystal's structure and ground state.", "In its magnetic order, a distortion strains the crystal by up to 1.0% and shifts atoms by up to 0.01 Å, which is averaged out in the structure that is given.", "Calculated moments can open a gap as narrow as this crystal's in one that is really a metal, as r²SCAN's do in TaSe₂, though a real gap may also be wider."]}, "run_times": {"this_property": ["r²SCAN single point with electric field gradients (28 atoms, 72 k-points, spin-polarised): 30 s on 16 vCPUs (AMD EPYC).", "r²SCAN single point (28 atoms, 72 k-points, spin-polarised): 41 s on 16 vCPUs (AMD EPYC).", "Together these used 19 vCPU-minutes."]}}